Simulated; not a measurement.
{"fragment": "CH2C(O)O", "formula": "C2H2O2", "face": "Ni(111)", "about": "Part of a network of reactions for the thermal atomic layer deposition of Ni on itself. The slab was cut from the crystal at rev-vdW-DF2's lattice (a = 3.497 Å), and is 6.1 Å thick, with its lowest 50% of atoms held. It's a magnet in rev-vdW-DF2, with up to 0.7 μB on an atom, and the learned potentials that proposed its structures take no spin. In rev-vdW-DF2's tests of this slab with Cl, CO and an adatom, a finer k-mesh than the energies' moved an energy of adsorption by up to 0.01 eV (0.8%), a wider cell (where the site was the same) by 0.007 eV (0.4%), and more held layers by 0.01 eV (0.6%), where the percentages are of those energies' mean size. r²SCAN+rVV10 makes the clean slab a stronger magnet than rev-vdW-DF2 does (0.81 μB an atom against 0.65), and can stand apart on it: counted from CH₄ and H₂, it puts a C atom 0.48 eV higher, against at most 0.13 on the pure metals without spin.", "method": "Plane-wave PAW DFT. rev-vdW-DF2 made the structures and vibrations, from starts that learned potentials proposed, and r²SCAN+rVV10, optB88-vdW and RPBE are single points on those structures. optB88-vdW is close kin to rev-vdW-DF2, so their agreement shows little, and RPBE has no dispersion, so it binds large fragments too weakly. A star marks what is adsorbed. Each fragment is alone in its cell on a clean face, where a film that grows is crowded and rough. Energies are electronic, with no zero-point energy unless they say so. The slab is Ni64, with its lowest 32 atoms held, in a cell of 0.85 nm² by 22.5 Å, with a dipole correction. Its k-mesh is 2×2 shifted for structures and 3×3 shifted for energies, which are extrapolated from a Gaussian smearing of 0.2 eV. Each energy had a search for lower electronic states. rev-vdW-DF2's also tested for a magnet, and the other methods have spin only where it found one. Free molecules and solids were relaxed in rev-vdW-DF2 too, in cells and meshes of their own, and each method has one cutoff for them and the slab. Atoms count as bonded within 1.22 times the sum of their covalent radii plus 0.1 Å, and hollows of different stacking aren't told apart. Wavenumbers are with the slab held still, so by the reduced mass the stretch of a bond to one of its atoms is too low, by up to about half where that atom is much the lighter.", "search": "The learned potential PET-MAD relaxed 112 starts, which were made by docking it at random sites. It then tried 64 changes to the lowest. Another learned potential relaxed 144 more starts. DFT relaxed 5 of the proposed structures.", "known_errors": ["Against 9 binding energies of H, O and small molecules on Ru, Rh and Ir, derived from measurements, the mean absolute error was 0.33 eV (29% of the mean size) in rev-vdW-DF2, 0.49 (43%) in r²SCAN+rVV10, 0.33 (29%) in optB88-vdW and 0.29 (25%) in RPBE. In rev-vdW-DF2, all of them were too strong. RPBE's error is mostly that of NH₃ and two alkanes, which it binds too weakly or not at all. In rev-vdW-DF2, 7 differences between them of over 0.2 eV (0.61 on average) were 25% off, and 100% had the right sign. So rev-vdW-DF2 missed our pass mark (0.2 eV and 25%, with differences under 50% off and 85% right in sign). Trends between faces are barely tested. No measured case had a halogen, a precursor or a large ligand, or was on Mo or a compound.", "A random 75 early fragments were searched again, about three times as hard and from another seed. In rev-vdW-DF2 that found a state over 0.1 eV lower (3% of a mean formation energy) in 6 of them, by at most 0.8 eV. The larger ones among them had had about 50 to 65 starts on PET-MAD, where later ones have 112."], "formation_energy_eV": {"reaction": "2 CH4(g) + 2 H2O(g) → CH2C(O)O* + 5 H2(g)", "rev-vdW-DF2": 2.53, "r²SCAN+rVV10": 2.42, "optB88-vdW": 2.43, "RPBE": 3.98, "range": "1.56 eV, 55% of their mean size (0.11 eV without RPBE)", "signs": "agree"}, "in_rev-vdW-DF2": {"bonded": "C to 1 Ni (×2); O to 2 Ni; O to 1 Ni", "bonds_to_the_slab_Å": {"C1–Ni(s)": [2.06], "C4–Ni(s)": [2.05], "O5–Ni(s)": [1.97, 2.06], "O6–Ni(s)": [1.95]}, "own_bonds_Å": {"C1–H2": 1.1, "C1–H3": 1.09, "C1–C4": 1.45, "C4–O5": 1.36, "C4–O6": 1.3}, "bader_charge_e": -0.94, "bader_charges_e": {"C1": -0.16, "H2": 0.05, "H3": 0.06, "C4": 1.21, "O5": -1.03, "O6": -1.07}, "work_function_eV": {"clean": 5.33, "with_it": 5.27}, "d_band_centre_of_the_bonded_atoms_when_clean_eV": -1.46, "moment_of_the_cell_μB": {"clean": 41.45, "with_it": 41.49}, "largest_move_of_a_slab_atom_Å": 0.16, "wavenumbers_cm-1": "97 121 165 297 313 322 460 589 632 720 853 900 968 1163 1296 1396 2995 3085", "poses_and_their_eV_above_it_on_the_structures_mesh": [["C to 1 Ni (×2); O to 2 Ni; O to 1 Ni", 0.0], ["C to 1 Ni (×2); O to 1 Ni (×2)", 0.08], ["C to 1 Ni (×2); O to 1 Ni; O to 2 Ni", 0.12], ["C to 2 Ni; C to 1 Ni; O to 2 Ni", 0.17]], "structure_Å": "C1 0.00 0.00 1.97; H2 0.83 0.63 2.30; H3 -0.97 0.26 2.42; C4 0.28 -1.41 1.85; O5 1.57 -1.78 1.60; O6 -0.63 -2.33 1.96; Ni(s) -0.01 -0.58 0.00; Ni(s) 1.37 -2.94 0.02; Ni(s) 2.53 -0.75 0.10; Ni(s) -1.17 -2.85 0.16"}, "run_times": ["a search for a fragment's poses with the learned potential PET-MAD (70 atoms): 306 s on 16 vCPUs (AMD EPYC).", "relaxations with a learned potential, and not DFT (70 atoms): 14 s on one shared H100.", "rev-vdW-DF2 relaxation of a slab, 6 runs (64 to 70 atoms): 78 to 505 s each on 16 vCPUs (AMD EPYC, Intel Xeon).", "rev-vdW-DF2 single point on a slab, with a search for lower electronic states, 4 runs (64 to 70 atoms): 145 to 280 s each on 16 vCPUs (AMD EPYC, Intel Xeon).", "r²SCAN+rVV10 single point on a slab, with a search for lower electronic states, 2 runs (64 to 70 atoms): 462 to 550 s each on 16 vCPUs (AMD EPYC, Intel Xeon).", "optB88-vdW single point on a slab, with a search for lower electronic states, 2 runs (64 to 70 atoms): 158 to 173 s each on 16 vCPUs (AMD EPYC).", "RPBE single point on a slab, with a search for lower electronic states, 2 runs (64 to 70 atoms): 149 to 316 s each on 16 vCPUs (AMD EPYC, Intel Xeon).", "rev-vdW-DF2 force constants of an adsorbate by finite differences in the DFT code (70 atoms): 2,413 s on 16 vCPUs (Intel Xeon)."]}